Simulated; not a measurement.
{"formula": "Sr2MgSi2O7", "space_group": "P-42_1m", "property": "the gap and the moments in a hybrid functional", "method": {"name": "a hybrid functional, starting from the crystal as relaxed in r²SCAN", "program": "dft", "settings": {"hybrid": "B3LYP"}, "run_in": "B3LYP", "as_run": ["The DFT code calculated the crystal as relaxed in r²SCAN, with no atom moved, in B3LYP, which has 20% exact exchange at every range, with parameters fitted to molecules."], "in_general": "Bands and any moments are made self-consistent in the hybrid from the ground state's magnetic order, with atoms held and without spin–orbit coupling. The less a crystal screens, the more exact exchange it needs. In our tests against 125 nonmagnetic solids' measured gaps, HSE06 was mostly nearer where PBE0 gave under 5 eV, which averaged 0.5 too wide. PBE0 was nearer above. Beyond 6.5 eV both fell short. The DFT code gives the levels and the moments, and our own scripts find the band edges among them."}, "notes": ["The DFT code calculated the crystal as relaxed in r²SCAN, with no atom moved, in B3LYP, which has 20% exact exchange at every range, with parameters fitted to molecules."], "values": {"band_gap_by_B3LYP_in_eV": 6.7}, "structure": {"cell": {"a": 8.013, "c": 5.163}, "sites": [["Sr", "4e", 0.1653, 0.6653, 0.492], ["Mg", "2a", 0, 0, 0], ["Si", "4e", 0.3613, 0.8613, 0.0561], ["O", "2c", 0, 0.5, 0.8369], ["O", "4e", 0.3601, 0.8601, 0.7454], ["O", "8f", 0.0794, 0.1899, 0.8019]], "relaxed_in": "r²SCAN", "starting_structure": "a measured one from the Crystallography Open Database"}, "notes_on_the_results": {"notes": ["Band gap (B3LYP): 6.70 eV, indirect, from Z to Γ. The least direct gap is 7.00 eV, at Γ. r²SCAN's own gap is 5.26 eV, and its least direct gap is 5.54 eV."]}, "run_times": {"this_calculation": ["B3LYP single point (24 atoms, 16 k-points): 35 s on 16 vCPUs (AMD EPYC)."]}}